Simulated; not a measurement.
{"series": "SiO* → O* + Si*, on the clean faces of conductors", "what_changes": "the face", "about": "These values are gathered from the members' own records, and the series may have further members that aren't given here. A pair of members is compared in the methods that have both. The methods disagree on it if two put it in opposite orders, each by more than any stated margin, and it's otherwise too close to tell if one is within that margin. Signs are counted likewise. A percentage is null where the mean size is within the margin. Agreement between methods doesn't show that they're right.", "quantities": [{"quantity": "the reaction's energy, in eV", "methods_and_checks": ["Plane-wave PAW DFT. rev-vdW-DF2 made the structures and vibrations, from starts that learned potentials proposed, and r²SCAN+rVV10, optB88-vdW and RPBE are single points on those structures. optB88-vdW is close kin to rev-vdW-DF2, so their agreement shows little, and RPBE has no dispersion, so it binds large fragments too weakly. A star marks what is adsorbed. Each fragment is alone in its cell on a clean face, where a film that grows is crowded and rough. Energies are electronic, with no zero-point energy unless they say so. Against 9 binding energies of H, O and small molecules on Ru, Rh and Ir, derived from measurements, the mean absolute error was 0.33 eV (29% of the mean size) in rev-vdW-DF2, 0.49 (43%) in r²SCAN+rVV10, 0.33 (29%) in optB88-vdW and 0.29 (25%) in RPBE. In rev-vdW-DF2, all of them were too strong. RPBE's error is mostly that of NH₃ and two alkanes, which it binds too weakly or not at all. In rev-vdW-DF2, 7 differences between them of over 0.2 eV (0.61 on average) were 25% off, and 100% had the right sign. So rev-vdW-DF2 missed our pass mark (0.2 eV and 25%, with differences under 50% off and 85% right in sign). Trends between faces are barely tested. No measured case had a halogen, a precursor or a large ligand, or was on Mo or a compound. No measured case had B, Si, P, a bare cluster or a C–C scission, and the error in an energy of formation grows with each atom."], "members": [{"member": "Al₃Sc(111)", "rev-vdW-DF2": -1.28, "r²SCAN+rVV10": -1.54, "optB88-vdW": -1.32, "RPBE": -1.29}, {"member": "Al₃Ta(110)", "rev-vdW-DF2": -0.29, "r²SCAN+rVV10": -0.35, "optB88-vdW": -0.32, "RPBE": -0.29}, {"member": "Al₃Ti(110)", "rev-vdW-DF2": -0.85, "r²SCAN+rVV10": -1.0, "optB88-vdW": -0.83, "RPBE": -0.95}, {"member": "C54-TiSi₂(111)", "note": "Si* moves an atom of the slab by 0.77 Å, so it doesn't simply lie on the face as that was cut.", "rev-vdW-DF2": -0.1, "r²SCAN+rVV10": -0.2, "optB88-vdW": -0.06, "RPBE": -0.14}, {"member": "CoAl(110)", "rev-vdW-DF2": -0.05, "r²SCAN+rVV10": -0.12, "optB88-vdW": -0.08, "RPBE": -0.02}, {"member": "CoSi(100)", "rev-vdW-DF2": 0.48, "r²SCAN+rVV10": 0.56, "optB88-vdW": 0.46, "RPBE": 0.5}, {"member": "CoSi₂(111)", "rev-vdW-DF2": 0.73, "r²SCAN+rVV10": 0.66, "optB88-vdW": 0.82, "RPBE": 0.6}, {"member": "CsCl-type RuSi(110)", "rev-vdW-DF2": 0.36, "r²SCAN+rVV10": 0.33, "optB88-vdW": 0.37, "RPBE": 0.78}, {"member": "Ir(111)", "rev-vdW-DF2": 0.48, "r²SCAN+rVV10": 0.46, "optB88-vdW": 0.54, "RPBE": 0.84}, {"member": "Ir(211)", "rev-vdW-DF2": 0.0, "r²SCAN+rVV10": 0.06, "optB88-vdW": 0.04, "RPBE": -0.02}, {"member": "IrAl(110)", "rev-vdW-DF2": 0.2, "r²SCAN+rVV10": 0.23, "optB88-vdW": 0.16, "RPBE": 0.57}, {"member": "IrSi(011)", "rev-vdW-DF2": 1.36, "r²SCAN+rVV10": 1.39, "optB88-vdW": 1.41, "RPBE": 1.26}, {"member": "MnP-type RhSi(011)", "rev-vdW-DF2": 1.25, "r²SCAN+rVV10": 1.33, "optB88-vdW": 1.24, "RPBE": 1.13}, {"member": "Mo(110)", "rev-vdW-DF2": -0.95, "r²SCAN+rVV10": -1.07, "optB88-vdW": -0.94, "RPBE": -0.95}, {"member": "Mo(111)", "rev-vdW-DF2": -0.41, "r²SCAN+rVV10": -0.5, "optB88-vdW": -0.37, "RPBE": -0.2}, {"member": "Mo(321)", "rev-vdW-DF2": -0.45, "r²SCAN+rVV10": -0.49, "optB88-vdW": -0.43, "RPBE": -0.41}, {"member": "Mo₃Si(110)", "rev-vdW-DF2": 0.15, "r²SCAN+rVV10": 0.24, "optB88-vdW": 0.15, "RPBE": 0.25}, {"member": "Mo₅Si₃(110)", "rev-vdW-DF2": -0.19, "r²SCAN+rVV10": -0.29, "optB88-vdW": -0.12, "RPBE": -0.26}, {"member": "NbSi₂(10-12)", "note": "O* moves an atom of the slab by 0.78 Å, so it doesn't simply lie on the face as that was cut.", "rev-vdW-DF2": -0.34, "r²SCAN+rVV10": -0.44, "optB88-vdW": -0.44, "RPBE": -0.37}, {"member": "NiAl(110)", "rev-vdW-DF2": 0.16, "r²SCAN+rVV10": 0.1, "optB88-vdW": 0.13, "RPBE": 0.24}, {"member": "NiSi(111)", "rev-vdW-DF2": -0.16, "r²SCAN+rVV10": -0.12, "optB88-vdW": -0.21, "RPBE": -0.09}, {"member": "NiSi₂(111)", "rev-vdW-DF2": 1.06, "r²SCAN+rVV10": 1.23, "optB88-vdW": 0.99, "RPBE": 0.88}, {"member": "PtSi(011)", "note": "O* moves an atom of the slab by 1.6 Å, so it doesn't simply lie on the face as that was cut.", "rev-vdW-DF2": 0.93, "r²SCAN+rVV10": 0.76, "optB88-vdW": 0.92, "RPBE": 0.74}, {"member": "Rh(111)", "rev-vdW-DF2": 0.31, "r²SCAN+rVV10": 0.26, "optB88-vdW": 0.37, "RPBE": 0.69}, {"member": "Rh(211)", "rev-vdW-DF2": 0.25, "r²SCAN+rVV10": 0.35, "optB88-vdW": 0.29, "RPBE": 0.24}, {"member": "RhAl(110)", "rev-vdW-DF2": 0.45, "r²SCAN+rVV10": 0.42, "optB88-vdW": 0.45, "RPBE": 0.55}, {"member": "Ru(0001)", "rev-vdW-DF2": -0.41, "r²SCAN+rVV10": -0.49, "optB88-vdW": -0.37, "RPBE": -0.24}, {"member": "Ru(10-11)", "rev-vdW-DF2": -0.62, "r²SCAN+rVV10": -0.68, "optB88-vdW": -0.54, "RPBE": -0.59}, {"member": "Ru(10-15)", "rev-vdW-DF2": -0.22, "r²SCAN+rVV10": -0.21, "optB88-vdW": -0.18, "RPBE": -0.27}, {"member": "RuAl(100)", "rev-vdW-DF2": 0.13, "r²SCAN+rVV10": 0.19, "optB88-vdW": 0.09, "RPBE": -0.02}, {"member": "TaSi₂(10-12)", "note": "O* moves an atom of the slab by 0.77 Å, so it doesn't simply lie on the face as that was cut.", "rev-vdW-DF2": -0.45, "r²SCAN+rVV10": -0.54, "optB88-vdW": -0.56, "RPBE": -0.47}, {"member": "W(110)", "rev-vdW-DF2": -1.05, "r²SCAN+rVV10": -1.26, "optB88-vdW": -1.01, "RPBE": -1.05}, {"member": "hexagonal MoSi₂(10-11)", "rev-vdW-DF2": -0.23, "r²SCAN+rVV10": -0.4, "optB88-vdW": -0.16, "RPBE": -0.44}, {"member": "tetragonal MoSi₂(110)", "rev-vdW-DF2": -0.46, "r²SCAN+rVV10": -0.59, "optB88-vdW": -0.44, "RPBE": -0.5}, {"member": "tetragonal MoSi₂(112)", "note": "SiO* moves distant atoms of the slab by up to 0.43 Å, so its energy may include a change of the face itself.", "rev-vdW-DF2": 0.06, "r²SCAN+rVV10": 0.08, "optB88-vdW": 0.05, "RPBE": 0.17}, {"member": "tetragonal WSi₂(112)", "note": "O* moves distant atoms of the slab by up to 0.49 Å, so its energy may include a change of the face itself.", "rev-vdW-DF2": 0.03, "r²SCAN+rVV10": -0.07, "optB88-vdW": 0.04, "RPBE": 0.12}, {"member": "γ-TiAl(110)", "rev-vdW-DF2": -0.57, "r²SCAN+rVV10": -0.7, "optB88-vdW": -0.57, "RPBE": -0.58}, {"member": "δ-Ni₂Si(100)", "note": "Si* moves an atom of the slab by 0.76 Å, so it doesn't simply lie on the face as that was cut.", "rev-vdW-DF2": 0.23, "r²SCAN+rVV10": 0.26, "optB88-vdW": 0.22, "RPBE": 0.01}, {"member": "θ-CuAl₂(001)", "rev-vdW-DF2": -1.23, "r²SCAN+rVV10": -1.39, "optB88-vdW": -1.24, "RPBE": -1.27}], "agreement": {"margin": 0.05, "all methods but RPBE": {"on_each_member's_sign": {"agree": 35, "disagree": 0, "too_close_to_tell": 4}, "on_each_pair's_order": {"agree": 677, "disagree": 7, "too_close_to_tell": 57}}, "all methods": {"on_each_member's_sign": {"agree": 33, "disagree": 1, "too_close_to_tell": 5}, "on_each_pair's_order": {"agree": 642, "disagree": 33, "too_close_to_tell": 66}}, "r²SCAN+rVV10 against rev-vdW-DF2": {"on_each_member's_sign": {"agree": 36, "disagree": 0, "too_close_to_tell": 3}, "on_each_pair's_order": {"agree": 689, "disagree": 2, "too_close_to_tell": 50}, "mean_difference": -0.0474, "mean_absolute_difference_as_percent_of_the_mean_size": 18.2, "mean_absolute_difference_in_changes_between_members_as_percent_of_their_mean_size": 15.3}, "optB88-vdW against rev-vdW-DF2": {"on_each_member's_sign": {"agree": 35, "disagree": 0, "too_close_to_tell": 4}, "on_each_pair's_order": {"agree": 693, "disagree": 2, "too_close_to_tell": 46}, "mean_difference": 0.00615, "mean_absolute_difference_as_percent_of_the_mean_size": 7.7, "mean_absolute_difference_in_changes_between_members_as_percent_of_their_mean_size": 7.5}, "RPBE against rev-vdW-DF2": {"on_each_member's_sign": {"agree": 34, "disagree": 0, "too_close_to_tell": 5}, "on_each_pair's_order": {"agree": 661, "disagree": 24, "too_close_to_tell": 56}, "mean_difference": 0.0215, "mean_absolute_difference_as_percent_of_the_mean_size": 22.8, "mean_absolute_difference_in_changes_between_members_as_percent_of_their_mean_size": 24.1}}}, {"quantity": "the barrier, as the rise from the reactants to the highest of them, the top and the products, in eV", "methods_and_checks": ["Plane-wave PAW DFT. rev-vdW-DF2 made the structures and vibrations, from starts that learned potentials proposed, and r²SCAN+rVV10, optB88-vdW and RPBE are single points on those structures. optB88-vdW is close kin to rev-vdW-DF2, so their agreement shows little, and RPBE has no dispersion, so it binds large fragments too weakly. A star marks what is adsorbed. Each fragment is alone in its cell on a clean face, where a film that grows is crowded and rough. Energies are electronic, with no zero-point energy unless they say so. Against 15 barriers of small molecules on Ru, Rh, Ir and NiAl, derived from measurements (three are those of functionals that match molecular beams, one of them RPBE), the mean absolute error was 0.41 eV (46% of the mean size) in rev-vdW-DF2, 0.50 (55%) in r²SCAN+rVV10, 0.35 (39%) in optB88-vdW and 0.16 (18%) in RPBE. On average rev-vdW-DF2 put the 7 from the gas 0.56 eV (77%) too low, the 5 splittings on the surface 0.29 eV (31%) too low and the 3 recombinations 0.28 eV (22%) too high. In rev-vdW-DF2, 29 differences between them of over 0.2 eV (0.87 on average) were 58% off, and 86% had the right sign. So rev-vdW-DF2 missed our pass mark (0.2 eV and 25%, with differences under 50% off and 85% right in sign). RPBE met it. Trends between faces are barely tested. No measured case had a halogen, a precursor or a large ligand, or was on Mo or a silicide. No measured case had B, Si, P, a bare cluster or a C–C scission, and the error in an energy of formation grows with each atom."], "members": [{"member": "Al₃Sc(111)", "rev-vdW-DF2": 0.11, "r²SCAN+rVV10": 0.16, "optB88-vdW": 0.09, "RPBE": 0.15}, {"member": "Al₃Ta(110)", "rev-vdW-DF2": 0.08, "r²SCAN+rVV10": 0.13, "optB88-vdW": 0.06, "RPBE": 0.08}, {"member": "Al₃Ti(110)", "note": "On the lowest proposed path DFT found no saddle, and its start relaxed straight to the products.", "rev-vdW-DF2": 0.0, "r²SCAN+rVV10": 0.0, "optB88-vdW": 0.0, "RPBE": 0.0}, {"member": "C54-TiSi₂(111)", "note": "Si* moves an atom of the slab by 0.77 Å, so it doesn't simply lie on the face as that was cut.", "rev-vdW-DF2": 0.32, "r²SCAN+rVV10": 0.41, "optB88-vdW": 0.38, "RPBE": 0.4}, {"member": "CoAl(110)", "rev-vdW-DF2": 0.38, "r²SCAN+rVV10": 0.37, "optB88-vdW": 0.35, "RPBE": 0.42}, {"member": "CoSi(100)", "note": "The top has a moment, but r²SCAN+rVV10 would make the whole slab a magnet. So that method ran without spin, and its energy includes rev-vdW-DF2's change with spin, of -0.01 eV.", "rev-vdW-DF2": 0.58, "r²SCAN+rVV10": 0.68, "optB88-vdW": 0.56, "RPBE": 0.5}, {"member": "CoSi₂(111)", "rev-vdW-DF2": 1.05, "r²SCAN+rVV10": 1.09, "optB88-vdW": 1.09, "RPBE": 1.04}, {"member": "CsCl-type RuSi(110)", "rev-vdW-DF2": 0.83, "r²SCAN+rVV10": 0.9, "optB88-vdW": 0.82, "RPBE": 1.2}, {"member": "Ir(111)", "rev-vdW-DF2": 1.31, "r²SCAN+rVV10": 1.47, "optB88-vdW": 1.35, "RPBE": 1.67}, {"member": "Ir(211)", "note": "On a rigid slab the saddle has no imaginary mode, so its lowest one is left out of the rates.", "rev-vdW-DF2": 1.29, "r²SCAN+rVV10": 1.52, "optB88-vdW": 1.27, "RPBE": 1.33}, {"member": "IrAl(110)", "note": "On the lowest proposed path DFT couldn't converge this step's saddle, so the barrier is only an estimate, which may be too high or too low. ", "rev-vdW-DF2": 0.42, "r²SCAN+rVV10": 0.57, "optB88-vdW": 0.38, "RPBE": 0.81}, {"member": "IrSi(011)", "rev-vdW-DF2": 1.62, "r²SCAN+rVV10": 1.62, "optB88-vdW": 1.73, "RPBE": 1.7}, {"member": "MnP-type RhSi(011)", "rev-vdW-DF2": 1.27, "r²SCAN+rVV10": 1.42, "optB88-vdW": 1.28, "RPBE": 1.13}, {"member": "Mo(110)", "rev-vdW-DF2": 0.08, "r²SCAN+rVV10": 0.11, "optB88-vdW": 0.09, "RPBE": 0.13}, {"member": "Mo(111)", "rev-vdW-DF2": 0.45, "r²SCAN+rVV10": 0.51, "optB88-vdW": 0.46, "RPBE": 0.51}, {"member": "Mo(321)", "rev-vdW-DF2": 0.41, "r²SCAN+rVV10": 0.51, "optB88-vdW": 0.42, "RPBE": 0.4}, {"member": "Mo₃Si(110)", "rev-vdW-DF2": 0.72, "r²SCAN+rVV10": 0.84, "optB88-vdW": 0.72, "RPBE": 0.93}, {"member": "Mo₅Si₃(110)", "rev-vdW-DF2": 0.41, "r²SCAN+rVV10": 0.44, "optB88-vdW": 0.46, "RPBE": 0.33}, {"member": "NbSi₂(10-12)", "note": "O* moves an atom of the slab by 0.78 Å, so it doesn't simply lie on the face as that was cut. The top moves an atom of the slab by 0.83 Å, so it doesn't simply lie on the face as that was cut.", "rev-vdW-DF2": 0.35, "r²SCAN+rVV10": 0.39, "optB88-vdW": 0.26, "RPBE": 0.42}, {"member": "NiAl(110)", "rev-vdW-DF2": 0.55, "r²SCAN+rVV10": 0.58, "optB88-vdW": 0.51, "RPBE": 0.61}, {"member": "NiSi(111)", "rev-vdW-DF2": 1.08, "r²SCAN+rVV10": 1.44, "optB88-vdW": 0.98, "RPBE": 1.24}, {"member": "NiSi₂(111)", "rev-vdW-DF2": 1.61, "r²SCAN+rVV10": 1.9, "optB88-vdW": 1.55, "RPBE": 1.56}, {"member": "PtSi(011)", "note": "O* moves an atom of the slab by 1.6 Å, so it doesn't simply lie on the face as that was cut.", "rev-vdW-DF2": 1.14, "r²SCAN+rVV10": 1.21, "optB88-vdW": 1.14, "RPBE": 1.0}, {"member": "Rh(111)", "rev-vdW-DF2": 1.03, "r²SCAN+rVV10": 1.13, "optB88-vdW": 1.06, "RPBE": 1.4}, {"member": "Rh(211)", "rev-vdW-DF2": 1.31, "r²SCAN+rVV10": 1.58, "optB88-vdW": 1.29, "RPBE": 1.39}, {"member": "RhAl(110)", "rev-vdW-DF2": 0.68, "optB88-vdW": 0.67, "RPBE": 0.81}, {"member": "Ru(0001)", "rev-vdW-DF2": 0.57, "r²SCAN+rVV10": 0.72, "optB88-vdW": 0.59, "RPBE": 0.7}, {"member": "Ru(10-11)", "rev-vdW-DF2": 0.42, "r²SCAN+rVV10": 0.51, "optB88-vdW": 0.47, "RPBE": 0.43}, {"member": "Ru(10-15)", "note": "On a rigid slab the saddle has no imaginary mode, so its lowest one is left out of the rates.", "rev-vdW-DF2": 1.08, "r²SCAN+rVV10": 1.25, "optB88-vdW": 1.1, "RPBE": 1.13}, {"member": "RuAl(100)", "rev-vdW-DF2": 0.97, "r²SCAN+rVV10": 1.11, "optB88-vdW": 0.91, "RPBE": 1.0}, {"member": "TaSi₂(10-12)", "note": "O* moves an atom of the slab by 0.77 Å, so it doesn't simply lie on the face as that was cut.", "rev-vdW-DF2": 0.41, "r²SCAN+rVV10": 0.47, "optB88-vdW": 0.38, "RPBE": 0.41}, {"member": "W(110)", "rev-vdW-DF2": 0.11, "r²SCAN+rVV10": 0.09, "optB88-vdW": 0.13, "RPBE": 0.13}, {"member": "hexagonal MoSi₂(10-11)", "rev-vdW-DF2": 0.46, "r²SCAN+rVV10": 0.55, "optB88-vdW": 0.46, "RPBE": 0.42}, {"member": "tetragonal MoSi₂(110)", "rev-vdW-DF2": 0.29, "r²SCAN+rVV10": 0.28, "optB88-vdW": 0.29, "RPBE": 0.25}, {"member": "tetragonal MoSi₂(112)", "note": "SiO* moves distant atoms of the slab by up to 0.43 Å, so its energy may include a change of the face itself.", "rev-vdW-DF2": 0.84, "r²SCAN+rVV10": 0.98, "optB88-vdW": 0.76, "RPBE": 0.95}, {"member": "tetragonal WSi₂(112)", "note": "O* moves distant atoms of the slab by up to 0.49 Å, so its energy may include a change of the face itself.", "rev-vdW-DF2": 0.39, "r²SCAN+rVV10": 0.34, "optB88-vdW": 0.41, "RPBE": 0.46}, {"member": "γ-TiAl(110)", "note": "On a rigid slab the saddle has no imaginary mode, so its lowest one is left out of the rates.", "rev-vdW-DF2": 0.05, "r²SCAN+rVV10": 0.06, "optB88-vdW": 0.06, "RPBE": 0.03}, {"member": "δ-Ni₂Si(100)", "note": "Si* moves an atom of the slab by 0.76 Å, so it doesn't simply lie on the face as that was cut.", "optB88-vdW": 0.79, "RPBE": 0.69}, {"member": "θ-CuAl₂(001)", "rev-vdW-DF2": 0.48, "r²SCAN+rVV10": 0.54, "optB88-vdW": 0.49, "RPBE": 0.46}]}]}